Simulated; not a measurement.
{"material": "amorphous Zr₈₈Y₁₂ oxynitride with 23% N", "nominal_atomic_percent": {"N": 14.61, "O": 48.9, "Y": 4.38, "Zr": 32.12}, "how_its_cells_were_made": "The learned potential PET-MAD-S 1.6 cooled 6 melts of about 98 atoms (starting temperature 3500 to 4200 K) at 92 to 270 K/ps, with its pressure corrected to DFT's, to 45% of their starting temperature, and then to 300 K in a few ps. VASP, in r²SCAN+rVV10 without spin, then relaxed each glass's atoms and volume at 0 K. Springs kept the hot anions from pairing. So fast a quench leaves more disorder than a real glass has, and the composition may really crystallise or unmix.", "cell": "Number 1 of 6. One cell's values scatter about the glass's.", "atoms_in_the_cell": {"N": 14, "O": 47, "Y": 4, "Zr": 31}, "structure": {"method": "A learned potential's quench, last relaxed in r²SCAN+rVV10 by our DFT code.", "cubic_cell_side_angstrom": 10.733, "positions_angstrom": {"N": [[9.78, 3.45, 1.7], [6.26, 6.13, 10.4], [0.08, 4.78, 6.83], [1.07, 10.18, 8.24], [8.77, 10.54, 8.14], [1.49, 5.68, 1.15], [2.81, 5.05, 6.22], [1.15, 2.19, 6.24], [9.48, 8.65, 2.77], [9.9, 8.38, 10.61], [9.62, 5.97, 1.11], [1.26, 0.51, 3.64], [3.9, 7.49, 1.4], [10.59, 5.55, 4.19]], "O": [[5.16, 2.07, 0.45], [4.63, 5.17, 3.4], [6.44, 2.07, 5.47], [5.42, 7.65, 3.77], [6.66, 1.62, 2.95], [2.8, 0.29, 10.57], [10.61, 0.35, 0.73], [9.17, 0.95, 2.82], [7.86, 7.21, 8.35], [10.04, 7.64, 7.13], [7.02, 9.74, 2.29], [7.46, 6.64, 2.51], [1.25, 2.66, 0.59], [1.83, 7.49, 7.69], [8.59, 3.4, 4.06], [7.71, 3.31, 10.36], [7.44, 8.77, 10.59], [9.7, 10.21, 5.54], [10.47, 2.06, 8.72], [1.74, 8.0, 10.47], [3.5, 10.52, 5.28], [1.73, 4.87, 9.35], [4.05, 7.81, 9.39], [6.69, 4.07, 1.99], [2.49, 2.2, 8.87], [7.71, 0.73, 0.31], [5.25, 5.71, 7.4], [3.88, 2.64, 3.55], [7.17, 10.08, 5.17], [6.24, 1.35, 8.31], [1.21, 3.12, 3.7], [9.59, 5.48, 9.31], [5.92, 4.61, 5.33], [6.39, 9.14, 7.71], [4.23, 8.02, 6.23], [4.13, 4.84, 0.87], [5.23, 10.29, 10.39], [4.82, 3.52, 8.95], [7.67, 4.13, 7.48], [4.07, 10.16, 2.1], [4.09, 2.32, 6.51], [1.48, 8.66, 5.35], [3.95, 10.53, 8.0], [2.68, 6.62, 4.24], [1.51, 8.65, 2.58], [9.16, 2.04, 6.18], [7.94, 7.38, 5.46]], "Y": [[3.41, 8.73, 3.67], [5.38, 0.24, 6.38], [2.51, 4.77, 2.93], [8.34, 2.33, 8.51]], "Zr": [[7.07, 10.26, 9.31], [10.59, 0.68, 7.04], [0.34, 8.38, 8.84], [2.78, 9.19, 7.01], [3.53, 9.11, 0.23], [2.93, 6.12, 10.49], [8.33, 8.93, 6.76], [0.12, 4.52, 0.13], [0.35, 1.78, 2.23], [9.01, 5.71, 7.42], [0.34, 7.51, 1.39], [1.21, 6.45, 5.8], [5.75, 7.19, 8.56], [2.56, 1.65, 4.8], [5.8, 4.05, 10.61], [5.43, 6.36, 1.94], [5.63, 3.56, 7.02], [8.91, 9.83, 1.15], [1.92, 3.76, 7.55], [10.47, 3.55, 5.18], [8.04, 2.49, 1.51], [8.33, 6.83, 10.48], [5.67, 0.36, 1.55], [4.45, 6.15, 5.39], [5.71, 3.35, 3.75], [9.02, 5.19, 2.92], [0.26, 9.54, 3.97], [7.43, 8.29, 3.71], [8.12, 1.17, 4.63], [4.24, 1.38, 9.36], [1.1, 1.09, 9.95]]}}, "density": {"method": "The volume that VASP's r²SCAN+rVV10 gave after the learned potential's quench.", "known_error": "It was 4% from the measured density (root mean square) in 45 oxide glasses and dense films.", "g_per_cm3": 5.55}, "thermal_conductivity": {"method": "Calculated by the harmonic theory of Allen and Feldman, in r²SCAN+rVV10 without spin, by our plane-wave PAW DFT code. That relaxed the cell's atoms again at its volume, to 0.003 eV/Å, and found its force constants by perturbation theory, at 500 eV and Γ. They were interpolated to 4×4×4 wavevectors, with the long-ranged forces of the Born charges. A mode's diffusivity sums its couplings to the others by the heat flux, and we gave that sum's delta function a Gaussian's standard deviation of 1.2 meV, which is four spacings of the lower half of the modes. The modes have Bose–Einstein statistics, and the structure is frozen at every temperature. Anharmonicity, the long free paths of sound waves, any electrons' heat and a film's interfaces are left out.", "known_error": "It usually reads low, and it failed its check on films. For about 55 bulk oxide glasses at room temperature, it gave a median 0.8 of the measured value, and 0.65 to 1.1 for eight in ten. About a quarter of those were measured as diffusivities, which we multiplied by our own heat capacities. For 19 oxide and nitride films the median was 0.8 too, but that range was 0.5 to 1.6, and it predicted the changes between one laboratory's films no better than assuming none. In–Zn and In–Ga–Zn oxides read 0.45 to 0.75, and no oxide of Hf or Zr could be checked. Other temperatures are nearly unchecked, and the cold values can be much lower still, as Si₃N₄'s was at 100 K.", "at_300_k_w_per_m_k": 0.977, "along_x_y_and_z_at_300_k_w_per_m_k": [0.969, 0.991, 0.971], "by_temperature_w_per_m_k": {"100 K": 0.484, "150 K": 0.682, "200 K": 0.818, "250 K": 0.912, "300 K": 0.977, "400 K": 1.06, "500 K": 1.1, "600 K": 1.12}}, "dielectric_response": {"method": "Perturbation theory in r²SCAN+rVV10 by our DFT code, on a shifted 2×2×2 mesh, with the ions' part from the harmonic modes at Γ. One soft mode can dominate that part in a cell.", "known_error": "These weren't themselves checked against measurements. In 356 oxide cells both constants were a median 2% above those of a method in VASP, whose static constant erred by about 25% against measured oxides. That one was 1.6 to 1.8 times too high for five of nine films with much La or Zr, and only 0.4 to 0.6 of the four highest measured constants, those of Nb₂O₅, SrTa₂O₆, LaLuO₃ and a bismuth borate.", "electronic_dielectric_constant": 5.47, "static_dielectric_constant": 27.1, "mean_born_charges_e": {"N": -3.31, "O": -2.7, "Y": 3.99, "Zr": 5.07}}, "notes_on_the_results": {"remarks": ["4 of the 6 melts showed Bragg peaks at first, and ended amorphous only when cooled again, faster."]}, "run_times": ["r²SCAN+rVV10 relaxation, perturbation theory with a field and Allen–Feldman sums in our DFT code (96 atoms): 530 s on 16 vCPUs (AMD EPYC)."]}